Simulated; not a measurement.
{"formula": "Tl3Y3PaS8", "space_group": "R-3m", "property": "orbital make-up of the electronic states", "method": {"name": "r²SCAN+rVV10, with Löwdin's projections of the states", "program": "our DFT code", "known_error": "In our tests on 61 crystals, our DFT code and VASP agreed within 0.05 eV on a centre and 1 point on a share nine times in ten, but another choice of orbitals often changes a share by 10 to 60% of itself, and typically moves a centre by 0.1 eV, or by 0.3 for an early metal's d and 0.7 for a metal's p."}, "notes": ["Our DFT code projects the states on free atoms' orbitals, made orthogonal by Löwdin's method, and our own script averages over energy, so counts and shares are approximate.", "A shell's centre is the mean energy of the middle 80% of its filled states, over all its element's atoms, and its marks are the means around their 10% and 90% points. Its count includes its share of the bonds, so a formally empty shell has one too.", "Energies are from the valence-band top, and states are counted down to −12 eV, or −17 for Tl 6s, Tl 6p, Y 4d, Pa 6d and S 3p. A shell may have gaps between its marks, so its centre is a mean and needn't be a level. Weight in a distant band can pull a mark far out, and the centre too.", "In reality the 5f states of Pa are much changed by spin–orbit coupling and by correlation, which are left out, so their figures are only a rough guide.", "The shares of the highest filled and the lowest empty state are means over any states that are degenerate with them. Those within 0.3 eV can differ, since a flatter band nearby can outweigh that state.", "The rest of the states lies in shells that aren't named, such as most elements' outer s, or in no orbital, as between the atoms. Most metals' empty p shells aren't projected on, so their neighbours' counts and shares take in part of that weight.", "The d shells of Y and Pa are wide enough to take in part of the neighbours' states, so their weight in the filled states can be too high.", "These states are calculated without spin–orbit coupling, which would split Tl 6p, and could mix or swap the make-up of the band edges.", "The remaining notes are on the crystal's structure and ground state.", "Few compounds of Pa have been made, so a missing competing phase is likelier than usual.", "A partly filled 5f shell has several states in r²SCAN, and a calculation can end in one that is up to 0.1 eV per atom above the lowest, with another gap and another ranking of the magnetic orders.", "r²SCAN puts the filled 5f levels of protactinium too high and the empty ones too low, so the real gap may be much wider than r²SCAN's.", "The ground state's band edges weren't searched for again with spin–orbit coupling, so its gap with that may be too wide. The ground state's two gaps alone don't show whether spin–orbit coupling has inverted the bands.", "With spin–orbit coupling a gap in r²SCAN+rVV10 is usually too narrow, unless the bands are inverted, so it needn't be nearer the real one than the gap without.", "r²SCAN+rVV10 can choose the wrong magnetic order, or give one to a crystal that really has none."], "caution": "The crystal's structure or ground state is in some doubt; see the notes after the results.", "structure": {"cell": {"a": 8.011, "c": 22.397}, "sites": [["Tl", "9d", 0.5, 0, 0.5], ["Y", "9e", 0.5, 0, 0], ["Pa", "3a", 0, 0, 0], ["S", "6c", 0, 0, 0.2673], ["S", "18h", 0.1659, 0.8341, 0.0661]], "relaxed_in": "r²SCAN+rVV10", "starting_structure": "a calculated one from the Alexandria database"}, "values": {"filled_shells": {"Tl 6s": {"electrons_per_atom": 1.9, "centre_eV": -5.53, "lower_mark_eV": -7.1, "upper_mark_eV": -2.4}, "Tl 6p": {"electrons_per_atom": 0.9, "centre_eV": null, "lower_mark_eV": null, "upper_mark_eV": -3.2}, "Y 4d": {"electrons_per_atom": 1.7, "centre_eV": null, "lower_mark_eV": null, "upper_mark_eV": -2.8}, "Pa 6d": {"electrons_per_atom": 2.4, "centre_eV": null, "lower_mark_eV": null, "upper_mark_eV": -3.2}, "Pa 5f": {"electrons_per_atom": 1.8, "centre_eV": -1.3, "lower_mark_eV": -3.7, "upper_mark_eV": 0.0}, "S 3p": {"electrons_per_atom": 4.6, "centre_eV": -3.59, "lower_mark_eV": -5.0, "upper_mark_eV": -2.5}}, "shares_within_0.3_eV_of_the_valence_band_top_percent": {"Pa 5f": 94, "Y 4d": 2, "Tl 6p": 1, "S 3p": 1, "the rest": 1}, "shares_within_0.3_eV_of_the_conduction_band_bottom_percent": {"Pa 5f": 43, "Y 4d": 28, "Tl 6p": 13, "S 3p": 6, "Pa 6d": 5, "the rest": 5}, "shares_of_the_highest_filled_state_percent": {"Pa 5f": 95, "Y 4d": 2, "S 3p": 2}, "shares_of_the_lowest_empty_state_percent": {"Pa 5f": 48, "Y 4d": 28, "Tl 6p": 18, "S 3p": 2, "the rest": 4}}, "ground_state": {"method": "r²SCAN+rVV10", "program": "our DFT code", "energy_above_hull_meV_per_atom": 30, "magnetic_order": "antiferromagnetic", "kind_of_order_is_decided_in_this_method": false}, "notes_on_the_results": {"notes": ["Part of Tl 6p lies far down, among the s bands, which pull its lower mark down to −13.4 eV, and can pull its centre too, which comes out at −5.78 eV, so neither is given as a value.", "Part of Y 4d lies far down, among the s bands, which pull its lower mark down to −13.0 eV, and can pull its centre too, which comes out at −4.83 eV, so neither is given as a value.", "Part of Pa 6d lies far down, among the s bands, which pull its lower mark down to −13.6 eV, and can pull its centre too, which comes out at −5.82 eV, so neither is given as a value.", "The remaining notes are on the crystal's structure and ground state.", "The ground state's moments on protactinium are the spins alone, without the orbital moments that spin–orbit coupling brings. The real moments on protactinium, and their order, may be quite different, or they may vanish.", "The magnetic order is undecided, since the lowest states are too close to rank with confidence. The spins lie 8.0 Å or more apart and hardly couple, so they would be paramagnetic at all but the lowest temperatures.", "The gap depends on the order: in r²SCAN+rVV10 and on the same k-points, another state, with a net moment of 1.0 μB per formula unit, has a gap that is 0.06 eV narrower."]}, "run_times": {"this_property": ["Our DFT code, r²SCAN+rVV10 single point with density of states (30 atoms, 48 k-points, 245-point k-mesh for the density of states, spin-polarised): 4.3 min on 16 vCPUs (Intel Xeon)."]}}